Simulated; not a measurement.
{"formula": "Li2FeCl4", "space_group": "Imma", "property": "magnetic ground state among collinear orders", "method": {"name": "r²SCAN+U (U = 2.5 eV on Fe)", "program": "dft", "known_error": "On oxides and halides with a U in our tests, it told rightly whether a magnet has a net moment or is an antiferromagnet in 158 of 184, missed measured ordered moments by 0.3 μB on average, and gave an order to 10 of 11 that really have none. Its competing phases and elements may have used any of our builds. Put on one zero, their energies agreed within 0.13 meV per atom in nine of ten, but about one magnetic run in fifty ended in another state."}, "notes": ["The moments are spins alone, and a site's is that within a sphere whose radius is about 0.4 of its atom's shortest bond.", "A label such as Cl1 counts that element's sites, in the structure's order.", "In our tests on five chlorides and bromides, the gap in r²SCAN with a U was up to 1.5 eV too narrow."], "caution": "Some of these results are doubtful; see the notes after them.", "structure": {"cell": {"a": 7.353, "b": 7.448, "c": 10.241}, "sites": [["Li", "4c", 0.25, 0.25, 0.25], ["Li", "4e", 0, 0.25, 0.6358], ["Fe", "4a", 0, 0, 0], ["Cl", "8h", 0, 0.0142, 0.2373], ["Cl", "8i", 0.2346, 0.25, 0.0004]], "relaxed_in": "r²SCAN+U (U = 2.5 eV on Fe)", "starting_structure": "a calculated one from the Materials Project"}, "values": {"magnetic_order": "antiferromagnetic", "kind_of_order_is_decided_in_this_method": true, "net_moment_μB_per_formula_unit": 0.0, "site_moments_μB": {"Fe": [3.61, -3.61], "Cl1": [0.04, -0.04], "Cl2": [0.05, -0.05]}, "list_of_orders": [{"order": "the ground state's order (spins opposed in none of the Fe–Fe pairs at 3.72 Å, all at 6.30 Å, all at 7.32 Å and none at 7.35 Å)", "energy_meV_per_magnetic_atom": -1.2}, {"order": "spins opposed in none of the Fe–Fe pairs at 3.72 Å, half at 6.30 Å, half at 7.32 Å and all at 7.35 Å", "energy_meV_per_magnetic_atom": -0.7}, {"order": "parallel spins", "energy_meV_per_magnetic_atom": 0}, {"order": "spins opposed in half of the Fe–Fe pairs at 3.72 Å, half at 6.30 Å, half at 7.32 Å and all at 7.35 Å", "energy_meV_per_magnetic_atom": 0.5}, {"order": "spins opposed in all of the Fe–Fe pairs at 3.72 Å, none at 6.30 Å, all at 7.32 Å and none at 7.35 Å", "energy_meV_per_magnetic_atom": 1.8}]}, "ground_state": {"method": "r²SCAN+U", "program": "dft", "energy_above_hull_meV_per_atom": 0}, "notes_on_the_results": {"notes": ["By their coarse meshes of k-points, the list's energies can be several meV off.", "Spins are parallel out to 3.72 Å, and opposed in all of the Fe–Fe pairs at 6.30 Å and in all at 7.32 Å. The spins form alternating (001) layers, 5.1 Å apart.", "This is the lowest state found from ten collinear starts. The list's distances and energies, per Fe, are from rougher runs with fewer k-points, on the structure relaxed from parallel spins. With the full k-points, and relaxed only where that promised a gain, this state lies 1.2 meV per Fe below parallel spins. Relaxing this order promised next to no gain, so its structure is the one to which the parallel start relaxed. The list leaves out further states, from +0.6 up.", "The electrons with a U may settle in several states, and this is the lowest that a search found in this cell."]}}